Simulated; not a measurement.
{"formula": "C11H16N4O2S", "space_group": "P-1", "property": "spin–orbit splittings at the band edges", "method": {"name": "r²SCAN with spin–orbit coupling", "program": "dft", "known_error": "In our tests on 11 semiconductors with no atom heavier than tellurium, r²SCAN's split-off energies were typically 5% under the measured ones (in Carrier and Wei, arXiv:cond-mat/0403409), while its gaps are usually too narrow, and its spin splittings have had only one test against measurement (Sakano et al., arXiv:1205.3005)."}, "notes": ["The bands, and so the gap, were made self-consistent with spin–orbit coupling, with no atom moved.", "The crystal has an inversion, which with time reversal keeps every level twofold, so no band's spins are split.", "Coordinates of k are in the reciprocal axes of the conventional cell.", "The remaining notes are on the crystal's structure and ground state.", "In a crystal of molecules, the gap in r²SCAN+rVV10 was typically 35 to 45% narrower than by G₀W₀ in our tests."], "structure": {"cell": {"a": 7.213, "b": 8.885, "c": 11.04, "alpha": 110.45, "beta": 95.23, "gamma": 107.71}, "sites": [["C", "2i", 0.0244, 0.1866, 0.236], ["C", "2i", 0.0423, 0.0875, 0.8743], ["C", "2i", 0.1053, 0.4971, 0.2931], ["C", "2i", 0.121, 0.3654, 0.3299], ["C", "2i", 0.1825, 0.6677, 0.3828], ["C", "2i", 0.2131, 0.4078, 0.4616], ["C", "2i", 0.2687, 0.4203, -0.0047], ["C", "2i", 0.2735, 0.707, 0.5121], ["C", "2i", 0.2895, 0.5788, 0.552], ["C", "2i", 0.3025, 0.1451, 0.6331], ["C", "2i", 0.3083, 0.314, 0.6289], ["H", "2i", 0.0291, 0.4622, 0.1925], ["H", "2i", 0.1702, 0.7679, 0.3516], ["H", "2i", 0.149, 0.0555, 0.61], ["H", "2i", 0.227, 0.3753, 0.6972], ["H", "2i", 0.2773, 0.551, 0.0127], ["H", "2i", 0.3275, 0.1353, 0.3606], ["H", "2i", 0.3174, 0.4107, 0.0877], ["H", "2i", 0.3293, 0.8387, 0.5848], ["H", "2i", 0.3615, 0.3839, 0.9265], ["H", "2i", 0.3896, 0.1306, 0.2177], ["H", "2i", 0.355, 0.6114, 0.6542], ["H", "2i", 0.3811, 0.0865, 0.5613], ["H", "2i", 0.3766, 0.1646, 0.731], ["H", "2i", 0.3539, 0.7991, 0.8754], ["H", "2i", 0.4618, 0.4041, 0.652], ["H", "2i", 0.4408, 0.178, 0.0403], ["O", "2i", 0.2141, 0.2751, 0.4951], ["O", "2i", 0.4605, 0.7518, 0.8758], ["N", "2i", 0.1026, 0.0589, 0.2147], ["N", "2i", 0.1575, 0.881, 0.8384], ["N", "2i", 0.1999, 0.054, 0.9093], ["N", "2i", 0.2925, 0.0653, 0.261], ["S", "2i", 0.012, 0.2842, 0.9187]], "relaxed_in": "r²SCAN+rVV10", "starting_structure": "a measured one from the Crystallography Open Database"}, "values": {"r²SCAN_gap_without_the_coupling_eV": 3.32, "r²SCAN_gap_with_the_coupling_eV": 3.32, "valence_top_at": "zone-boundary point k = (0, 0.5, −0.5)", "conduction_bottom_at": "zone-boundary point k = (0, 0.5, −0.5)", "valence_spin_splitting_meV": 0, "valence_spin_splitting_coefficient_α_eV_Å": 0, "conduction_spin_splitting_meV": 0, "conduction_spin_splitting_coefficient_α_eV_Å": 0}, "ground_state": {"method": "r²SCAN+rVV10", "program": "dft", "energy_above_hull_meV_per_atom": 229, "magnetic_order": "none"}, "notes_on_the_results": {"notes": ["Without the coupling, neither edge is a threefold level that lies clear of the other bands, so no split-off energy is given.", "The remaining notes are on the crystal's structure and ground state.", "Its volume ends 9% smaller than in the measured structure from which it began. The calculation leaves out thermal and zero-point expansion."]}, "run_times": {"this_property": ["r²SCAN single point, 2 runs (68 atoms): 7 s (18 k-points) and 15 s (60 k-points) on 16 vCPUs (AMD EPYC).", "r²SCAN single point with band energies, 3 runs (68 atoms, 18 k-points): from 12 s (bands at 24 k-points) to 19 s (bands at 95 k-points) on 16 vCPUs (AMD EPYC), summing to 45 s.", "r²SCAN+SOC single point with band energies (68 atoms, 18 k-points, with a search for the band edges over many further k-points): 28 s on 16 vCPUs (Intel Xeon).", "Together these used 25 vCPU-minutes."]}}